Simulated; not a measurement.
{"formula": "KTi(CO3)(PO4)", "space_group": "P2_1", "property": "spin–orbit splittings at the band edges", "method": {"name": "r²SCAN with spin–orbit coupling", "program": "dft", "known_error": "In our tests on 11 semiconductors with no atom heavier than tellurium, r²SCAN's split-off energies were typically 5% under the measured ones (in Carrier and Wei, arXiv:cond-mat/0403409), while its gaps are usually too narrow, and its spin splittings have had only one test against measurement (Sakano et al., arXiv:1205.3005)."}, "notes": ["The bands, and so the gap, were made self-consistent with spin–orbit coupling, with no atom moved.", "Coordinates of k are in the reciprocal axes of the conventional cell.", "The remaining notes are on the crystal's structure and ground state.", "In a wide-gap oxide of Ti, V, Nb, Ta, Mo or W, the gap in r²SCAN is typically 0 to 15% below the measured edge of absorption, by our tests."], "structure": {"cell": {"a": 5.252, "b": 6.339, "c": 9.322, "beta": 98.36}, "sites": [["K", "2a", 0.0865, 0, 0.146], ["Ti", "2a", 0.2694, 0.8937, 0.6596], ["C", "2a", 0.4694, 0.8884, 0.9114], ["P", "2a", 0.2903, 0.3903, 0.5604], ["O", "2a", 0.0802, 0.3867, 0.4281], ["O", "2a", 0.2162, 0.8882, 0.8651], ["O", "2a", 0.2617, 0.5833, 0.6544], ["O", "2a", 0.2658, 0.1967, 0.6555], ["O", "2a", 0.4024, 0.3791, 0.1991], ["O", "2a", 0.4367, 0.3979, 0.9605], ["O", "2a", 0.4461, 0.8915, 0.4926]], "relaxed_in": "r²SCAN", "starting_structure": "a calculated one from the Alexandria database"}, "values": {"r²SCAN_gap_without_the_coupling_eV": 3.36, "r²SCAN_gap_with_the_coupling_eV": 3.36, "valence_top_at": "zone-boundary point k = (0.5, 0, 0)", "conduction_bottom_at": "near k = (0.5, 0.25, −0.46)", "valence_spin_splitting_meV": 0, "valence_spin_splitting_coefficient_α_eV_Å": "under 0.05", "conduction_spin_splitting_meV": 3}, "ground_state": {"method": "r²SCAN", "program": "dft", "energy_above_hull_meV_per_atom": 24, "magnetic_order": "none"}, "notes_on_the_results": {"notes": ["Without the coupling, neither edge is a threefold level that lies clear of the other bands, so no split-off energy is given.", "Spins at the valence edge: the band's two branches lie within 1 meV of each other. Near the zone-boundary point k = (0.5, 0, 0) they have no splitting that is linear in k, or one with a coefficient under 0.05 eV Å. The fit gives about 0.005, which is too small to be resolved here.", "Spins at the conduction edge: the band's two branches lie 2.6 meV apart. The edge is a valley away from the k-points at which time reversal makes them meet, so it has no linear coefficient."]}, "run_times": {"this_property": ["r²SCAN+SOC single point with band energies (22 atoms, 30 k-points, with a search for the band edges over many further k-points): 68 s on 16 vCPUs (AMD EPYC)."]}}